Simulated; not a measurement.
{"formula": "KNaAg2Se2", "space_group": "P-3m1", "property": "Bader charges", "method": {"name": "r²SCAN+rVV10, with Bader's analysis of the density", "program": "our DFT code", "known_error": "In our tests on over 100 crystals, our DFT code's and VASP's mean charges of an element differed by 0.01 e in the median, and by about 0.3 e at most, in perchlorates, where our DFT code's match a calculation with all the electrons."}, "notes": ["A Bader charge is not an oxidation state: in a salt it's usually smaller, and in an alloy it also counts how the atoms share the space.", "Our own script averages the atoms' charges, and gives any maximum of the density on a bond between two like atoms of a non-metal or metalloid to those atoms.", "The remaining notes are on the crystal's structure and ground state.", "r²SCAN+rVV10 puts Cu's and Ag's filled d levels too high, so such a compound's gap is typically 0.6 to 1.1 eV too narrow, and can close."], "structure": {"cell": {"a": 4.524, "c": 8.032}, "sites": [["K", "1a", 0, 0, 0], ["Na", "1b", 0, 0, 0.5], ["Ag", "2d", "1/3", "2/3", 0.2993], ["Se", "2d", "1/3", "2/3", 0.727]], "relaxed_in": "r²SCAN+rVV10", "starting_structure": "a calculated one from the Alexandria database"}, "values": {"mean_charges_e": {"K": 0.8, "Na": 0.85, "Ag": 0.13, "Se": -0.95}, "mean_basin_volumes_Å3": {"K": 20.6, "Na": 9.0, "Ag": 23.8, "Se": 32.6}}, "ground_state": {"method": "r²SCAN+rVV10", "program": "our DFT code", "energy_above_hull_meV_per_atom": 23, "magnetic_order": "none"}, "run_times": {"this_property": ["Our DFT code, r²SCAN+rVV10 single point with Bader charges (6 atoms, 320 k-points): 18 s on 4 vCPUs (Intel Xeon)."]}}